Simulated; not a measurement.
{"series": "Core levels after adsorption of TaF5 on α-Al₂O₃(0001)", "what_changes": "how the surface is ended", "about": "These values are gathered from the members' own records, and the series may have further members that aren't given here. A pair of members is compared in the methods that have both. The methods disagree on it if two put it in opposite orders, each by more than any stated margin, and it's otherwise too close to tell if one is within that margin. Signs are counted likewise. A percentage is null where the mean size is within the margin. Agreement between methods doesn't show that they're right.", "quantities": [{"quantity": "Ta 4f7/2 binding energy from the clean face's vacuum level, in eV", "methods_and_checks": ["Plane-wave PAW DFT in VASP 6.6.1, as the difference of total energies with and without a core hole, corrected on a surface for the hole's periodic images. Each functional takes the same structure, which r²SCAN+rVV10 in our DFT code relaxed, mostly from a learned potential's proposal. Each element's binding energies are tied to one measured line, so the functionals' agreement on their size shows little, and it's their changes between members that test them. The runs have a frozen core, and on our test molecules r²SCAN's 2p shifts of Al, Si, P and S were on average 6 to 7% larger than all-electron PySCF's, by up to 0.6 eV, and some metals' were off by as large a share or more. A small shift whose initial- and final-state parts nearly cancel can be off by a larger one. A member with unlike atoms of an element gives the sort that its note names. Unless the quantity names an element, that atom can be of another element from one member to the next, as the one that binds comes first. Outside metals each face has its own zero, its vacuum level, so a change of binding energy between faces includes that of their potentials, and spectra wouldn't show it as it stands. Members can differ in their site and coverage, and their own records have the known errors."], "members": [{"member": "bare α-Al₂O₃(0001)", "note": "4f7/2 of Ta in TaF5, bonded to 5 F, and to 3 O of the surface; its own record has a doubt; its sort is unchecked against measurements. Its energy was slow to settle, probably as electrons drifted into a level that the hole pulls down, so every functional's value may include some or all of that transfer. Its values, but for PBEsol's, are from a second start, which stops sooner, with less transfer of electrons, and where a transfer is real the first may be the better.", "r²SCAN": 33.33, "HSE06": 33.48, "PBEsol": 32.66}, {"member": "hydroxylated α-Al₂O₃(0001), with 15.3 bridging OH per nm²", "note": "4f7/2 of Ta in TaF5, bonded to 5 F, and to O of the surface; its own record has a doubt; its sort is unchecked against measurements. Its energy was slow to settle, probably as electrons drifted into a level that the hole pulls down, so every functional's value may include some or all of that transfer. Its values, but for PBEsol's, are from a second start, which stops sooner, with less transfer of electrons, and where a transfer is real the first may be the better.", "r²SCAN": 32.75, "HSE06": 32.97, "PBEsol": 32.0}], "agreement": {"margin": 0.1, "all methods": {"on_each_member's_sign": {"agree": 2, "disagree": 0}, "on_each_pair's_order": {"agree": 1, "disagree": 0}}, "HSE06 against r²SCAN": {"on_each_member's_sign": {"agree": 2, "disagree": 0}, "on_each_pair's_order": {"agree": 1, "disagree": 0}, "mean_difference": 0.185, "mean_absolute_difference_as_percent_of_the_mean_size": 0.6, "mean_absolute_difference_in_changes_between_members_as_percent_of_their_mean_size": 12.1}, "PBEsol against r²SCAN": {"on_each_member's_sign": {"agree": 2, "disagree": 0}, "on_each_pair's_order": {"agree": 1, "disagree": 0}, "mean_difference": -0.71, "mean_absolute_difference_as_percent_of_the_mean_size": 2.1, "mean_absolute_difference_in_changes_between_members_as_percent_of_their_mean_size": 13.8}}}, {"quantity": "shift from free TaF5's Ta bonded to 5 F, in eV", "methods_and_checks": ["Plane-wave PAW DFT in VASP 6.6.1, as the difference of total energies with and without a core hole, corrected on a surface for the hole's periodic images. Each functional takes the same structure, which r²SCAN+rVV10 in our DFT code relaxed, mostly from a learned potential's proposal. Each element's binding energies are tied to one measured line, so the functionals' agreement on their size shows little, and it's their changes between members that test them. The runs have a frozen core, and on our test molecules r²SCAN's 2p shifts of Al, Si, P and S were on average 6 to 7% larger than all-electron PySCF's, by up to 0.6 eV, and some metals' were off by as large a share or more. A small shift whose initial- and final-state parts nearly cancel can be off by a larger one. A member with unlike atoms of an element gives the sort that its note names. Unless the quantity names an element, that atom can be of another element from one member to the next, as the one that binds comes first. Outside metals each face has its own zero, its vacuum level, so a change of binding energy between faces includes that of their potentials, and spectra wouldn't show it as it stands. Members can differ in their site and coverage, and their own records have the known errors."], "members": [{"member": "bare α-Al₂O₃(0001)", "note": "4f7/2 of Ta in TaF5, bonded to 5 F, and to 3 O of the surface; counted from free TaF5's Ta bonded to 5 F; its own record has a doubt; its sort is unchecked against measurements. Its energy was slow to settle, probably as electrons drifted into a level that the hole pulls down, so every functional's value may include some or all of that transfer. Its values, but for PBEsol's, are from a second start, which stops sooner, with less transfer of electrons, and where a transfer is real the first may be the better.", "r²SCAN": -2.65, "HSE06": -2.65, "PBEsol": -2.67}, {"member": "hydroxylated α-Al₂O₃(0001), with 15.3 bridging OH per nm²", "note": "4f7/2 of Ta in TaF5, bonded to 5 F, and to O of the surface; counted from free TaF5's Ta bonded to 5 F; its own record has a doubt; its sort is unchecked against measurements. Its energy was slow to settle, probably as electrons drifted into a level that the hole pulls down, so every functional's value may include some or all of that transfer. Its values, but for PBEsol's, are from a second start, which stops sooner, with less transfer of electrons, and where a transfer is real the first may be the better.", "r²SCAN": -3.23, "HSE06": -3.16, "PBEsol": -3.34}], "agreement": {"margin": 0.1, "all methods": {"on_each_member's_sign": {"agree": 2, "disagree": 0}, "on_each_pair's_order": {"agree": 1, "disagree": 0}}, "HSE06 against r²SCAN": {"on_each_member's_sign": {"agree": 2, "disagree": 0}, "on_each_pair's_order": {"agree": 1, "disagree": 0}, "mean_difference": 0.035, "mean_absolute_difference_as_percent_of_the_mean_size": 1.2, "mean_absolute_difference_in_changes_between_members_as_percent_of_their_mean_size": 12.1}, "PBEsol against r²SCAN": {"on_each_member's_sign": {"agree": 2, "disagree": 0}, "on_each_pair's_order": {"agree": 1, "disagree": 0}, "mean_difference": -0.065, "mean_absolute_difference_as_percent_of_the_mean_size": 2.2, "mean_absolute_difference_in_changes_between_members_as_percent_of_their_mean_size": 15.5}}}, {"quantity": "F 1s binding energy from the clean face's vacuum level, in eV", "methods_and_checks": ["Plane-wave PAW DFT in VASP 6.6.1, as the difference of total energies with and without a core hole, corrected on a surface for the hole's periodic images. Each functional takes the same structure, which r²SCAN+rVV10 in our DFT code relaxed, mostly from a learned potential's proposal. Each element's binding energies are tied to one measured line, so the functionals' agreement on their size shows little, and it's their changes between members that test them. The runs have a frozen core, and on our test molecules r²SCAN's 2p shifts of Al, Si, P and S were on average 6 to 7% larger than all-electron PySCF's, by up to 0.6 eV, and some metals' were off by as large a share or more. A small shift whose initial- and final-state parts nearly cancel can be off by a larger one. A member with unlike atoms of an element gives the sort that its note names. Unless the quantity names an element, that atom can be of another element from one member to the next, as the one that binds comes first. Outside metals each face has its own zero, its vacuum level, so a change of binding energy between faces includes that of their potentials, and spectra wouldn't show it as it stands. Members can differ in their site and coverage, and their own records have the known errors."], "members": [{"member": "bare α-Al₂O₃(0001)", "note": "1s of F in TaF5, bonded to Ta, and to Al of the surface; its sort is unchecked against measurements", "r²SCAN": 691.38, "HSE06": 691.32, "PBEsol": 691.34}, {"member": "hydroxylated α-Al₂O₃(0001), with 15.3 bridging OH per nm²", "note": "1s of F in TaF5, bonded to Ta; its sort is unchecked against measurements", "r²SCAN": 690.22, "HSE06": 690.19, "PBEsol": 690.17}], "agreement": {"margin": 0.1, "all methods": {"on_each_member's_sign": {"agree": 2, "disagree": 0}, "on_each_pair's_order": {"agree": 1, "disagree": 0}}, "HSE06 against r²SCAN": {"on_each_member's_sign": {"agree": 2, "disagree": 0}, "on_each_pair's_order": {"agree": 1, "disagree": 0}, "mean_difference": -0.045, "mean_absolute_difference_as_percent_of_the_mean_size": 0.0, "mean_absolute_difference_in_changes_between_members_as_percent_of_their_mean_size": 2.6}, "PBEsol against r²SCAN": {"on_each_member's_sign": {"agree": 2, "disagree": 0}, "on_each_pair's_order": {"agree": 1, "disagree": 0}, "mean_difference": -0.045, "mean_absolute_difference_as_percent_of_the_mean_size": 0.0, "mean_absolute_difference_in_changes_between_members_as_percent_of_their_mean_size": 0.9}}}, {"quantity": "shift from free TaF5's F bonded to Ta, in eV", "methods_and_checks": ["Plane-wave PAW DFT in VASP 6.6.1, as the difference of total energies with and without a core hole, corrected on a surface for the hole's periodic images. Each functional takes the same structure, which r²SCAN+rVV10 in our DFT code relaxed, mostly from a learned potential's proposal. Each element's binding energies are tied to one measured line, so the functionals' agreement on their size shows little, and it's their changes between members that test them. The runs have a frozen core, and on our test molecules r²SCAN's 2p shifts of Al, Si, P and S were on average 6 to 7% larger than all-electron PySCF's, by up to 0.6 eV, and some metals' were off by as large a share or more. A small shift whose initial- and final-state parts nearly cancel can be off by a larger one. A member with unlike atoms of an element gives the sort that its note names. Unless the quantity names an element, that atom can be of another element from one member to the next, as the one that binds comes first. Outside metals each face has its own zero, its vacuum level, so a change of binding energy between faces includes that of their potentials, and spectra wouldn't show it as it stands. Members can differ in their site and coverage, and their own records have the known errors."], "members": [{"member": "bare α-Al₂O₃(0001)", "note": "1s of F in TaF5, bonded to Ta, and to Al of the surface; counted from free TaF5's F bonded to Ta (the mean of 5 such atoms, at 693.10 eV in r²SCAN, which lie from 692.56 to 693.46); its sort is unchecked against measurements", "r²SCAN": -1.72, "HSE06": -1.8, "PBEsol": -1.74}, {"member": "hydroxylated α-Al₂O₃(0001), with 15.3 bridging OH per nm²", "note": "1s of F in TaF5, bonded to Ta; counted from free TaF5's F bonded to Ta (the mean of 5 such atoms, at 693.10 eV in r²SCAN, which lie from 692.56 to 693.46); its sort is unchecked against measurements", "r²SCAN": -2.88, "HSE06": -2.93, "PBEsol": -2.91}], "agreement": {"margin": 0.1, "all methods": {"on_each_member's_sign": {"agree": 2, "disagree": 0}, "on_each_pair's_order": {"agree": 1, "disagree": 0}}, "HSE06 against r²SCAN": {"on_each_member's_sign": {"agree": 2, "disagree": 0}, "on_each_pair's_order": {"agree": 1, "disagree": 0}, "mean_difference": -0.065, "mean_absolute_difference_as_percent_of_the_mean_size": 2.8, "mean_absolute_difference_in_changes_between_members_as_percent_of_their_mean_size": 2.6}, "PBEsol against r²SCAN": {"on_each_member's_sign": {"agree": 2, "disagree": 0}, "on_each_pair's_order": {"agree": 1, "disagree": 0}, "mean_difference": -0.025, "mean_absolute_difference_as_percent_of_the_mean_size": 1.1, "mean_absolute_difference_in_changes_between_members_as_percent_of_their_mean_size": 0.9}}}, {"quantity": "shift from the substrate's own line, of a surface atom that the species has changed, in eV", "methods_and_checks": ["Plane-wave PAW DFT in VASP 6.6.1, as the difference of total energies with and without a core hole, corrected on a surface for the hole's periodic images. Each functional takes the same structure, which r²SCAN+rVV10 in our DFT code relaxed, mostly from a learned potential's proposal. Each element's binding energies are tied to one measured line, so the functionals' agreement on their size shows little, and it's their changes between members that test them. The runs have a frozen core, and on our test molecules r²SCAN's 2p shifts of Al, Si, P and S were on average 6 to 7% larger than all-electron PySCF's, by up to 0.6 eV, and some metals' were off by as large a share or more. A small shift whose initial- and final-state parts nearly cancel can be off by a larger one. A member with unlike atoms of an element gives the sort that its note names. Unless the quantity names an element, that atom can be of another element from one member to the next, as the one that binds comes first. Outside metals each face has its own zero, its vacuum level, so a change of binding energy between faces includes that of their potentials, and spectra wouldn't show it as it stands. Members can differ in their site and coverage, and their own records have the known errors."], "members": [{"member": "bare α-Al₂O₃(0001)", "note": "1s of surface O bonded to 3 Al, and to Ta of the species; its sort is unchecked against measurements", "r²SCAN": 1.07, "HSE06": 1.14, "PBEsol": 1.03}, {"member": "hydroxylated α-Al₂O₃(0001), with 15.3 bridging OH per nm²", "note": "1s of surface O bonded to H and Al, and to Ta of the species; its sort is unchecked against measurements", "r²SCAN": 2.24, "HSE06": 2.32, "PBEsol": 2.08}], "agreement": {"margin": 0.1, "all methods": {"on_each_member's_sign": {"agree": 2, "disagree": 0}, "on_each_pair's_order": {"agree": 1, "disagree": 0}}, "HSE06 against r²SCAN": {"on_each_member's_sign": {"agree": 2, "disagree": 0}, "on_each_pair's_order": {"agree": 1, "disagree": 0}, "mean_difference": 0.075, "mean_absolute_difference_as_percent_of_the_mean_size": 4.5, "mean_absolute_difference_in_changes_between_members_as_percent_of_their_mean_size": 0.9}, "PBEsol against r²SCAN": {"on_each_member's_sign": {"agree": 2, "disagree": 0}, "on_each_pair's_order": {"agree": 1, "disagree": 0}, "mean_difference": -0.1, "mean_absolute_difference_as_percent_of_the_mean_size": 6.0, "mean_absolute_difference_in_changes_between_members_as_percent_of_their_mean_size": 10.3}}}]}